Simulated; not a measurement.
{"formula": "Cs3B6H12Se4Br", "space_group": "P6_3mc", "property": "point defect", "of": {"defect": "Si on B's site", "site": ["B", "6c", 0.4363, 0.5637, 0.6689]}, "method": {"name": "r²SCAN supercell at one k-point, searched from several starting structures in PBEsol, corrected for its size, and set against HSE06's band edges", "program": "VASP 6.6.1, with our DFT code for the band edges and the permittivity, and pydefect 0.10.1 for the correction"}, "notes": ["Charges from +1 to −1 were calculated, in a supercell of 104 atoms whose images lie 10.7 Å apart. There, at one mean-value k-point, away from Γ, VASP relaxed twelve defect structures with PBEsol, and then, with r²SCAN, the best at each charge that the defect held. A relaxation stops, often at its first step in the second functional, once it is predicted to gain under 4 meV more in the first or 8 meV in the second, and that gain is counted. One that runs out of steps may have up to 50 meV left. The size correction (after Kumagai and Oba) uses a static permittivity of 5.4 to 5.9 by axis. Of two sites it is on the one that is lowest at a charge of +1, by 0.05 eV in PBEsol. Its other charges were started only there, and on another site its levels may differ.", "The remaining notes are on the crystal's structure and ground state.", "The gap in r²SCAN is typically 20 to 30% too narrow, by our tests."], "caution": "Some of these results are doubtful; see the notes after them.", "structure": {"cell": {"a": 10.721, "c": 8.887}, "sites": [["Cs", "6c", 0.1558, 0.8442, 0], ["B", "6c", 0.2308, 0.7692, 0.3657], ["B", "6c", 0.4363, 0.5637, 0.6689], ["H", "6c", 0.4338, 0.5662, 0.8046], ["H", "6c", 0.4963, 0.5037, 0.6174], ["H", "12d", 0.1076, 0.4044, 0.3236], ["Se", "2b", "1/3", "2/3", 0.2765], ["Se", "6c", 0.2258, 0.7742, 0.5969], ["Br", "2a", 0, 0, 0.254]], "relaxed_in": "r²SCAN", "starting_structure": "a calculated one from the Materials Project"}, "values": {"host_band_gap_eV": 5.62, "stable_charges": [1, -1], "transition_levels": [{"charges": "+1/-1", "above_valence_band_eV": 3.15, "below_conduction_band_eV": 2.47}], "formation_energy_with_fermi_level_at_valence_band_top_eV": {"+1": -0.04, "0": 3.25, "-1": 6.26}, "formation_energy_with_fermi_level_in_mid_gap_eV": 2.77, "growth_for_these_energies": {"chemical_potentials_from_elements_at_0_K_eV": {"Si": -1.46, "B": -0.4}, "in_equilibrium_with": ["solid CsBr from the Materials Project", "solid Cs₃(B₁₂H₁₂)Br from the Materials Project", "solid BSe₂ from the Materials Project", "solid Cs₄B₉Se₉ from the Materials Project", "solid Cs₂Si₂Se₅ from the Materials Project"]}, "capture_of_a_carrier": {"charge_before": -1, "captures": "hole", "zero_phonon_line_eV": 3.01, "relaxation_energy_eV": 1.32, "mean_phonon_energy_meV": 53, "huang_rhys_factor": null, "classical_barrier_to_nonradiative_capture_eV": 0.54, "emission_peak_if_radiative_eV": 1.69, "emission_width_at_300_K_eV": 0.71}}, "ground_state": {"method": "r²SCAN", "program": "our DFT code", "energy_above_hull_meV_per_atom": 0, "magnetic_order": "none"}, "notes_on_the_results": {"notes": ["Aligned by the mean electrostatic potential, HSE06's valence-band top lies 0.38 eV below r²SCAN's, and its conduction-band bottom 0.23 eV above r²SCAN's, whose gap is 5.01 eV with the supercell's settings. Unless it is said below, a deep level stays put while those edges move, so its depth changes by that edge's shift.", "The level (+1/−1) takes more than one electron at once (negative U), and there the charge 0 lies 0.14 eV higher.", "At a charge of +1, it has 2 H at 1.47 Å and 2 Se at 2.28 Å, where B had 2 H at 1.21 Å and 2 Se at 2.06 Å. At a charge of −1, it has 2 H at 1.53 Å, where B had 2 H at 1.21 Å, and lies 0.8 Å off the site, and one H atom has moved 2.2 Å off its site.", "By these energies the crystal can't form from Br₂ and H₂ at 1000 K and 1 bar (−1.08 eV for Br and −0.71 eV for H), so the growth that needs the least of those gases is taken, whether or not it is the best.", "At a charge of −1 the defect can capture a hole from the valence-band top, which frees 3.01 eV. The atoms then move, by 7.4 amu^½ Å in mass-weighted distance, and give 1.32 eV to phonons, so the emission peaks at 1.69 eV. Of that relaxation, 0.22 eV is the correction for the cell's size, mostly for the ions' polarisation beyond it. The motion and its forces are only those within the cell. By the forces that set off that motion, the phonons' mean energy is 53 meV, and so the Huang–Rhys factor is 25. That makes the band 0.62 eV wide at half its height in the cold, and 0.71 eV at 300 K. The two states' parabolas cross 0.54 eV up, which is the classical barrier to capture without light. Any error in HSE06's gap passes into these energies. This capture is at the level (0/−1), 3.01 eV above the valence-band top and 2.61 eV below the conduction-band bottom. That isn't among the levels above, since the state at a charge of 0 misses being stable by 0.14 eV where it comes nearest. In that state, with one unpaired electron and 73% of the atoms' spin on one Si and one Se, it has 2 H at 1.51 Å, where B had 2 H at 1.21 Å, and lies 0.4 Å off the site, and one H atom has moved 1.3 Å off its site. Stiff modes rule the phonons' mean energy, and far softer ones the atoms' motion, so that Huang–Rhys factor can't be trusted. The hole is taken from its band's edge, though by this method it first traps itself in this crystal, by 0.59 eV, which would lower the zero-phonon line by as much. In our tests in GaN, this method's emission peaks were 0.15 to 0.9 eV too low.", "With the Fermi level less than 0.04 eV above the valence-band top its energy is below zero, so it would form until it had pushed the Fermi level back. The supercell's shape and volume were held, and the strain around this Si reaches its images, so the formation energies may be too high or too low.", "Only the nearest neighbours are listed, so longer bonds may be left out. HSE06 often makes so wide a gap too narrow, by a few tenths of an eV or, in the widest, by over 2 eV, so levels may lie further from one edge or both than is given, and one just inside the true gap may be missed. The edges' error also passes into the formation energies of charged states, and of those with a shallow or localised carrier."], "on_the_method": {"known_error": "Twenty donors' levels were 0.15 eV from measured ones on average, but the seven deeper than 0.1 eV were 0.4 off and the worst 1.4; formation energies were 0.5 eV off for Schottky and Frenkel pairs, nearly all in halides, and a like calculation of neutral oxygen vacancies was 0.8 eV off."}}, "run_times": {"this_property": ["Our DFT code, r²SCAN single point (52 atoms, 3×3×3 k-mesh): 54 s on 4 vCPUs (Intel Xeon).", "Our DFT code, HSE06 single point with band energies (52 atoms, 12 k-points, bands at 2 k-points): 2.2 min on 32 vCPUs (AMD EPYC).", "Our DFT code, r²SCAN single point with band energies (52 atoms, 36 k-points, bands at 4 k-points): 12 s on 16 vCPUs (AMD EPYC).", "Our DFT code, r²SCAN DFPT Γ-point phonons, permittivity and Born charges with their ground state (52 atoms, 3×3×3 k-mesh, further k-points of its own for the field's response): 4.3 min on 16 vCPUs (Intel Xeon).", "pydefect, finite-size charge corrections, 13 runs: 2 to 3 s each on 4 vCPUs, summing to 28 s.", "Its runs, timed or not, include those on the perfect crystal, and any on an element, but not those behind its hull of competing phases."]}}